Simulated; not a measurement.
{"property": "binding of a point defect to a dislocation", "host": "Al", "host_structure": "fcc", "dislocation": "1/2⟨110⟩ edge dislocation", "burgers_vector": "1/2⟨110⟩, 2.84 Å long", "line": "⟨112⟩", "glide_plane": "{111}", "defect": "Ag in place of Al", "series": ["Substitutes for Al, and its vacancy, at the 1/2⟨110⟩ edge dislocation in Al, by defect", "Ag in place of Al at the dislocations of Al, by dislocation", "Substitutional Ag at the 1/2⟨110⟩ edge dislocation in fcc elements, by host"], "definition": "The defect's energy in the perfect crystal less that at its best place found at the core, each over the same cell without it, so that a positive value means attraction. The defect is defined by the atoms added and removed, and may take any shape.", "cell": "A periodic cell of 744 atoms, 9.8 Å long along the line, has two straight dislocations of opposite sign. Each lies 25 Å from the nearest other, and the cell was strained to cancel its mean normal stresses across the line, which leaves shear stresses of up to 0.4 GPa. Like dislocations repeat every 44 Å on a glide plane, which makes a split or spread core narrower than a lone one. One dislocation takes the defect.", "method": "Plane-wave PAW DFT in our DFT code, at 0 K, with no vibrations or spin–orbit coupling. Every run has a cutoff of 330 eV (the middle of its fade, and below the program's default for many elements) and Gaussian smearing of 0.25 eV. PBEsol relaxed the structures, at its own lattice. The values in r²SCAN and RPBE are single points on those, scaled to each one's own volume. Each supercell's energy follows our DFT code's search for lower electronic states, magnetic ones included. The reference is a perfect supercell of 288 atoms with the same length along the line. Forces are under 0.02 eV/Å, with the atoms over 11 Å across the line from the defect held, on a 1×1×2 k-mesh that is shifted by a quarter step. Half-shifted meshes of 2×2×7 and 3×3×7 in the two cells, run from the same moments with no new search, change PBEsol's binding by -0.02 eV, which is added to each method's value. They also decide between places within 0.08 eV.", "search": "At the core the learned potential PET-MAD made 45 relaxations, from unlike sites and from random leaps. DFT relaxed 6 structures: the lowest of those and some sites picked for their strain or bonding. The perfect crystal was searched likewise, with 1 in DFT.", "known_errors": "This kind of calculation narrowly missed its check against measurements. r²SCAN gave 9 of 13 bindings within a factor of 1.5 (median error 18%), while H in Al, N in Fe, O in Ta and Ag in Al were 36 to 70% too weak. Differences between like cases had 13 of 16 signs right, but a median error of 53%, where 50% was allowed. That covers only the hosts Al, Fe, Ni, Cu, Ag, Ta and W. In a test with embedded-atom potentials, this cell bound a vacancy 16% more strongly in Al and 26% more strongly in Cu than a cell over twice as wide. In 5 DFT repeats, a line at least half as long again changed the binding by 0.015 eV (3%) on average. In 11 random cases, a search twice as wide and from another seed changed none by over 0.03 eV (3%). On nine bindings in Al, Cu, Mo and W, eight of them in smaller cells, r²SCAN in VASP differed by 0.012 eV (2%) on average, and by at most 0.035 eV (9%). On 27 in Al, Nb and Ta it differed by 0.029 eV (4%) on average, and most for Fe, whose moments differed too: by 0.12 eV (14%) in Ta, and by 0.23 eV in Nb, where our DFT code found no binding. In 58 tests of r²SCAN, PBEsol and RPBE on small cells, these settings gave forces within 0.5% of those at 600 eV with the default cores.", "doubts": ["Some of these results are doubtful; see the notes after them."], "binding_energy_eV": {"PBEsol": 0.05, "r²SCAN": 0.04, "RPBE": 0.03}, "agreement": "At least one is within 0.03 eV of zero, so the sign is unsure. They span 0.02 eV, or 50% of their mean size.", "by_place": {"about": "PBEsol's binding at each unlike place that it relaxed, on the relaxations' mesh, plus the finer meshes' change of the best place's binding. So the other rows can be 0.1 eV off.", "columns": ["x from the core's middle (Å)", "y", "the clean site's volume (% over the crystal's)", "nearest atoms", "binding (eV)"], "rows": [[4.6, -1.0, -1.9, "11 Al at 2.67–2.91 Å", 0.05], [-0.9, 1.4, 7.5, "12 Al at 2.74–3.22 Å", 0.02], [-2.6, 1.5, 8.0, "12 Al at 2.73–3.29 Å", 0.02], [2.3, 1.4, 7.9, "12 Al at 2.73–3.27 Å", 0.02], [3.4, -12.7, 0.0, "12 Al at 2.83–2.87 Å", 0.02, "between the dislocations"], [3.3, -3.4, -2.4, "12 Al at 2.73–2.99 Å", -0.02]]}, "structures_in_PBEsol": {"about": "Of the main states. Atoms are given in Å from the guest, with z along the line, and at the core y normal to {111}. The crystal's nearest neighbours are 2.84 Å apart. A Löwdin charge depends on its basis, and suits only a comparison of the two places.", "clean_core": {"atoms_unlike_the_crystal's_by_common_neighbour_analysis_in_4.92_ang_of_line": {"hcp": 7, "other": 8}}, "at_the_core": {"ang_from_the_core's_middle": 4.7, "side": "the extra half-plane's (compressed)", "clean_site's_Voronoi_volume_percent_over_the_crystal's": -1.9, "nearest_atoms": "11 Al at 2.67–2.91 Å", "ang_off_its_site": 0.02, "host_atoms_that_moved_over_0.3_bonds": 0, "Lowdin_charge_e": 0.83, "moment_added_to_the_cell_muB": 0.0, "atoms": ["Ag 0.00 0.00 0.00", "Al -2.67 0.00 -0.10", "Al 2.68 0.17 0.08", "Al -1.34 -0.01 2.40", "Al 0.76 2.42 1.06", "Al 1.33 0.09 -2.41", "Al 1.45 -2.29 -0.75", "Al -0.80 2.38 -1.31", "Al -1.29 -2.39 -0.78", "Al 1.34 0.07 2.52", "Al -1.35 -0.04 -2.53", "Al 0.08 -2.35 1.70", "Al -2.42 2.38 1.26", "Al 2.29 2.51 -1.46", "Al -2.66 -2.40 1.66", "Al 2.82 -2.20 1.73", "Al 0.08 -2.35 -3.23"]}, "in_the_perfect_crystal": {"nearest_atoms": "12 Al at 2.84–2.85 Å", "ang_off_its_site": 0.0, "host_atoms_that_moved_over_0.3_bonds": 0, "Lowdin_charge_e": 0.83, "moment_added_to_the_cell_muB": 0.0, "atoms": ["Ag 0.00 0.00 0.00", "Al 1.42 0.00 2.46", "Al -1.42 0.00 -2.46", "Al 2.85 0.00 0.00", "Al -2.85 0.00 0.00", "Al 1.42 0.00 -2.47", "Al -1.42 0.00 2.47", "Al -1.42 -2.32 -0.82", "Al 1.42 2.32 0.82", "Al 0.00 -2.32 1.64", "Al 0.00 2.32 -1.64", "Al 1.42 -2.33 -0.82", "Al -1.42 2.33 0.82", "Al -2.84 2.32 -1.64", "Al 2.84 -2.32 1.64", "Al 2.85 2.32 -1.64", "Al -2.85 -2.32 1.64", "Al 0.00 -2.32 -3.29", "Al 0.00 2.32 3.29"]}}, "notes_on_the_results": {"doubts": ["r²SCAN's binding is 70% below the 0.135 eV measured by ultrasonic damping (Kosugi and Kino, 1993)."]}, "run_times": ["PBEsol relaxation of the host alone in the dipole's cell, with a search for lower electronic states, in our DFT code (744 atoms): 41 s on one H100.", "a search of a defect's sites and shapes, with the learned potential PET-MAD, 2 runs (288 to 744 atoms): 72 to 234 s each on 16 vCPUs (AMD EPYC, Intel Xeon).", "PBEsol relaxation of the defect in the dipole's cell, with a search for lower electronic states, in our DFT code, 2 runs (744 atoms): 47 to 48 s each on one H100.", "PBEsol relaxation of the defect in the dipole's cell, with a search for lower electronic states, in our DFT code, 4 runs (744 atoms): 41 to 46 s each on one H200.", "PBEsol single point of the host alone in the dipole's cell, on a finer mesh, in our DFT code (744 atoms): 31 s on one H100.", "PBEsol single point of the defect in the dipole's cell, on a finer mesh, in our DFT code (744 atoms): 33 s on one H200.", "PBEsol single point of the defect in the dipole's cell, on a finer mesh, in our DFT code, 2 runs (744 atoms): 33 s each on one H100.", "r²SCAN single point of the defect in the dipole's cell, with a search for lower electronic states, in our DFT code (744 atoms): 51 s on one H200.", "r²SCAN single point of the host alone in the dipole's cell, with a search for lower electronic states, in our DFT code (744 atoms): 47 s on one H100.", "RPBE single point of the defect in the dipole's cell, with a search for lower electronic states, in our DFT code (744 atoms): 32 s on one H200.", "RPBE single point of the host alone in the dipole's cell, with a search for lower electronic states, in our DFT code (744 atoms): 30 s on one H200.", "PBEsol relaxation of the host alone in the perfect supercell, with a search for lower electronic states, in our DFT code (288 atoms): 209 s on 8 vCPUs (AMD EPYC).", "PBEsol relaxation of the defect in the perfect supercell, with a search for lower electronic states, in our DFT code (288 atoms): 322 s on 8 vCPUs (AMD EPYC).", "PBEsol single point of the host alone in the perfect supercell, on a finer mesh, in our DFT code (288 atoms): 161 s on 32 vCPUs (AMD EPYC).", "PBEsol single point of the defect in the perfect supercell, on a finer mesh, in our DFT code (288 atoms): 187 s on 32 vCPUs (AMD EPYC).", "r²SCAN single point of the defect in the perfect supercell, with a search for lower electronic states, in our DFT code (288 atoms): 337 s on 8 vCPUs (AMD EPYC).", "r²SCAN single point of the host alone in the perfect supercell, with a search for lower electronic states, in our DFT code (288 atoms): 309 s on 8 vCPUs (AMD EPYC).", "RPBE single point of the defect in the perfect supercell, with a search for lower electronic states, in our DFT code (288 atoms): 255 s on 8 vCPUs (AMD EPYC).", "RPBE single point of the host alone in the perfect supercell, with a search for lower electronic states, in our DFT code (288 atoms): 231 s on 8 vCPUs (AMD EPYC)."]}